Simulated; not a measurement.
{"formula": "C16H17NO2S", "space_group": "P2_1", "property": "relaxed structure and formation energy", "method": {"name": "r²SCAN+rVV10", "program": "dft", "known_error": "On molecular and organic crystals with hydrogen in our tests, none with a Hubbard U, it put 14 formation energies 0.1 eV per atom below their measured enthalpies, and made volumes 5% too small, on average. Its competing phases and elements may have used any of our builds. Put on one zero, their energies agreed within 0.13 meV per atom in nine of ten, but about one magnetic run in fifty ended in another state."}, "notes": ["The hull is built from a list of measured and predicted phases of these elements, in the same method. Most of those were relaxed by a learned potential and then loosely by DFT, which in a few left the potential's cell as it was.", "The formation energy leaves out zero-point energy, which matters with so much hydrogen.", "The cohesive energy is relative to free atoms, and not to free molecules.", "An organic compound can lie far above the hull and still keep, since its bonds change only over high barriers.", "The groups are judged by their atoms' distances, and leave out bonds to metals.", "A label such as C1 counts that element's sites, in the structure's order.", "The formation energy is relative to graphite, H₂ molecules, O₂ molecules, N₂ molecules and orthorhombic S₈.", "Our list of phases has no other structure of this formula, so none was compared.", "In a crystal of molecules, the gap in r²SCAN+rVV10 was typically 35 to 45% narrower than by G₀W₀ in our tests."], "values": {"formation_energy_eV_per_atom": -0.102, "energy_above_hull_meV_per_atom": 207, "cohesive_energy_eV_per_atom": 4.88, "band_gap_eV": 4.04, "gap_is_direct": false, "least_direct_gap_eV": 4.1, "density_g_per_cm3": 1.38, "volume_Å3_per_atom": 9.33, "magnetic_order": "none", "covalent_groups_of_non_metals_per_formula_unit": {"C16H17NO2S": 1}, "dimensions_of_bonding": 0, "is_polar": true, "nearest_neighbours_Å": {"C–H": 1.08, "C–C": 1.39, "O–S": 1.44, "C–N": 1.48}, "neighbours": {"C1": "2 C at 1.39 Å (121° apart) and 1 S at 1.75 Å", "C2": "2 H at 1.08 Å (117° apart), 1 C at 1.47 Å and 1 N at 1.49 Å (C–C–N 60°)", "C3, C4, C6, C8, C11, C13, C14, C15 and C16": "1 H at 1.08 to 1.09 Å and 2 C at 1.39 to 1.40 Å (C–C–C 119 to 121°)", "C5": "1 H at 1.09 Å, 2 C at 1.47 and 1.50 Å and 1 N at 1.48 Å", "C7 and C12": "3 C at 1.40 to 1.50 Å", "C9": "3 H (2 at 1.09 and 1 at 1.10 Å) and 1 C at 1.50 Å", "C10": "2 H at 1.09 Å (108° apart) and 2 C at 1.50 Å (C–C–C 111°)", "H1, H2, H3, H4, H5, H6, H7, H8, H9, H10, H11, H12, H13, H14, H15, H16 and H17": "1 C at 1.08 to 1.10 Å", "O1 and O2": "1 S at 1.44 to 1.45 Å", "N": "2 C at 1.48 and 1.49 Å (59° apart) and 1 S at 1.67 Å", "S": "2 O at 1.44 and 1.45 Å (118° apart), 1 N at 1.67 Å and 1 C at 1.75 Å"}, "lowest_mixture_of_other_formulas": [{"formula": "C", "share_of_atoms": 0.372}, {"formula": "CH4", "space_group": "I-43m", "share_of_atoms": 0.304, "formation_energy_eV_per_atom": -0.258, "structure_is_from": "the Materials Project"}, {"formula": "H2O", "space_group": "R-3", "share_of_atoms": 0.162, "formation_energy_eV_per_atom": -1.067, "structure_is_from": "the Materials Project"}, {"formula": "(NH4)2S", "space_group": "Fm-3m", "share_of_atoms": 0.112, "formation_energy_eV_per_atom": -0.377, "structure_is_from": "OQMD"}, {"formula": "(NH4)2S5", "space_group": "P2_1/c", "share_of_atoms": 0.051, "formation_energy_eV_per_atom": -0.3, "structure_is_from": "the Materials Project"}], "energy_above_that_mixture_meV_per_atom": 207}, "structure": {"cell": {"a": 7.115, "b": 12.45, "c": 7.988, "beta": 102.8}, "sites": [["C", "2a", 0.0004, 0, 0.363], ["C", "2a", 0.0204, 0.2083, 0.9916], ["C", "2a", 0.0356, 0.5552, 0.4957], ["C", "2a", 0.0519, 0.0204, 0.6677], ["C", "2a", 0.1012, 0.2259, 0.1755], ["C", "2a", 0.1204, 0.9105, 0.3839], ["C", "2a", 0.1779, 0.9329, 0.6927], ["C", "2a", 0.2076, 0.8774, 0.5487], ["C", "2a", 0.2829, 0.9026, 0.8702], ["C", "2a", 0.3071, 0.2593, 0.2436], ["C", "2a", 0.3379, 0.3033, 0.555], ["C", "2a", 0.3726, 0.2318, 0.4308], ["C", "2a", 0.3946, 0.2789, 0.7287], ["C", "2a", 0.4652, 0.1348, 0.4831], ["C", "2a", 0.4769, 0.6104, 0.3431], ["C", "2a", 0.4872, 0.1819, 0.78], ["H", "2a", -0.0006, 0.2513, 0.2508], ["H", "2a", 0.0227, 0.0612, 0.7788], ["H", "2a", 0.1121, 0.2179, 0.9009], ["H", "2a", 0.1324, 0.7228, 0.0567], ["H", "2a", 0.1328, 0.6232, 0.5142], ["H", "2a", 0.1459, 0.8678, 0.2728], ["H", "2a", 0.1961, 0.9202, 0.9636], ["H", "2a", 0.267, 0.3792, 0.5146], ["H", "2a", 0.3018, 0.808, 0.5655], ["H", "2a", 0.3156, 0.346, 0.2242], ["H", "2a", 0.3231, 0.8179, 0.8779], ["H", "2a", 0.3668, 0.3355, 0.8237], ["H", "2a", 0.3977, 0.2197, 0.1681], ["H", "2a", 0.4156, 0.9498, 0.9073], ["H", "2a", 0.4035, 0.5351, 0.3032], ["H", "2a", 0.4683, 0.6618, 0.085], ["H", "2a", 0.4933, 0.0791, 0.3869], ["O", "2a", 0.1446, 0.4574, 0.9628], ["O", "2a", 0.267, 0.6151, 0.8302], ["N", "2a", 0.0744, 0.1148, 0.1081], ["S", "2a", 0.1075, 0.5458, 0.8434]], "relaxed_in": "r²SCAN+rVV10", "before_relaxation": {"source": "a measured one from the Crystallography Open Database", "space_group": "P2_1", "cell": {"a": 7.308, "b": 12.667, "c": 7.974, "beta": 102.8}, "sites": [["C", "2a", 0.0019, 0, 0.3594], ["C", "2a", 0.0144, 0.2066, 0.9883], ["C", "2a", 0.0337, 0.551, 0.4977], ["C", "2a", 0.0567, 0.0161, 0.6645], ["C", "2a", 0.0945, 0.2242, 0.1725], ["C", "2a", 0.1236, 0.9144, 0.3758], ["C", "2a", 0.1834, 0.9323, 0.6853], ["C", "2a", 0.2126, 0.8811, 0.5386], ["C", "2a", 0.29, 0.9016, 0.8623], ["C", "2a", 0.2953, 0.2577, 0.2378], ["C", "2a", 0.329, 0.3001, 0.5509], ["C", "2a", 0.3649, 0.2315, 0.4259], ["C", "2a", 0.3893, 0.2767, 0.7247], ["C", "2a", 0.4615, 0.1381, 0.4774], ["C", "2a", 0.4775, 0.6152, 0.349], ["C", "2a", 0.4865, 0.184, 0.7748], ["H", "2a", 0.014, 0.2446, 0.2404], ["H", "2a", 0.031, 0.0479, 0.762], ["H", "2a", 0.089, 0.2162, 0.909], ["H", "2a", 0.112, 0.717, 0.055], ["H", "2a", 0.12, 0.6078, 0.5122], ["H", "2a", 0.151, 0.8803, 0.273], ["H", "2a", 0.2147, 0.9159, 0.9442], ["H", "2a", 0.267, 0.3666, 0.516], ["H", "2a", 0.294, 0.8246, 0.549], ["H", "2a", 0.305, 0.3324, 0.223], ["H", "2a", 0.3193, 0.8276, 0.8641], ["H", "2a", 0.366, 0.3261, 0.812], ["H", "2a", 0.369, 0.2235, 0.168], ["H", "2a", 0.4042, 0.9416, 0.8916], ["H", "2a", 0.409, 0.5504, 0.316], ["H", "2a", 0.478, 0.6672, 0.109], ["H", "2a", 0.485, 0.0903, 0.389], ["O", "2a", 0.1424, 0.46, 0.9661], ["O", "2a", 0.2605, 0.6135, 0.8308], ["N", "2a", 0.07, 0.114, 0.1051], ["S", "2a", 0.1061, 0.5462, 0.8463]]}}, "measured": ["Measured at 100 K: a = 7.308 Å, b = 12.667 Å, c = 7.974 Å and β = 102.80° (Okoromoba et al., Chemical communications (Cambridge, England), 2016; COD 7125247). The relaxed volume is 4.1% smaller. In the measured cell, the relaxed fractional coordinates put every atom but H within 0.11 Å of its measured place, and every H within 0.25 Å. A measured place of H is often rough, above all where it was found with X-rays, which hardly see H and put it too near the atom that it is bonded to."], "notes_on_the_results": {"notes": ["DFT reaches this structure both by itself and after a learned potential has taken the relaxation's first steps. No distortion of lower symmetry was looked for, except any that an order of spins or orbitals brings, so the crystal may be unstable against one.", "The strongest bonds, judged by their lengths, form separate C₁₆H₁₇O₂NS groups, and the shortest contact between those is H–H at 2.21 Å. Between atoms other than H it is C–O at 3.25 Å.", "No moments survive from a start with parallel spins.", "The band gap is indirect, from Γ to the zone-boundary point k = (0.5, 0, 0). The least direct gap lies at Γ. Here k is in the reciprocal axes of the conventional cell."]}, "run_times": {"relaxation_and_ground_state": ["The learned potential PET-MAD, first guess at the structure, which DFT may not use (74 atoms): 46 s on 4 vCPUs (Intel Xeon).", "r²SCAN+rVV10 single point, 2 runs (74 atoms, 12 k-points, spin-polarised): 20 to 21 s each on 16 vCPUs (AMD EPYC).", "r²SCAN+rVV10 relaxation, 4 runs (74 atoms): from 28 s (8 k-points, 10 steps) to 44 s (12 k-points, 13 steps) on 16 vCPUs (AMD EPYC), summing to 2.3 min.", "r²SCAN+rVV10 single point with band energies, 3 runs (74 atoms, 20 k-points): from 21 s (bands at 10 k-points) to 56 s (bands at 69 k-points) on 16 vCPUs (AMD EPYC), summing to 1.7 min.", "Together these used 77 vCPU-minutes."]}}